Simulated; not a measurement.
{"formula": "RbBr", "space_group": "Fm-3m", "property": "Seebeck coefficient against doping and temperature", "of": {"carriers": "electrons"}, "method": {"name": "Boltzmann equation at a constant relaxation time, on r²SCAN's bands with spin–orbit coupling and without rVV10", "program": "The DFT code and BoltzTraP2 26.3.1", "known_error": "In our only tests with gaps over 1 eV in r²SCAN, on three oxides and TiCoSb, whose gaps reach 2.2 eV, it fell short of all 14 measured coefficients, typically by a third."}, "notes": ["BoltzTraP2 interpolated the bands from 53 k-points that symmetry leaves distinct, and misses further points near the edges by about 1 meV.", "Each mass is that of one parabolic band with as many electrons and the same conductivity or Seebeck coefficient.", "While one sign of carrier conducts, the coefficient depends on how the relaxation time changes with energy, and not on its length. The second set of values has scattering in proportion to the density of states, which in doped crystals missed measurements by more, nearly always falling short, and sometimes had the wrong sign.", "The highest power factor is sought among the dopings of 10¹⁷ to 10²¹ per cm³ that give the coefficient the carriers' own sign, and leave the Fermi level within 0.5 eV of the gap.", "Doping only moves the Fermi level in the static crystal's bands, which is crude at 10²¹ per cm³. Phonon drag and polarons are left out, and whether the crystal can be so doped or so heated isn't calculated.", "The remaining notes are on the crystal's structure and ground state.", "The gap of a halide in r²SCAN+rVV10 is typically 25 to 35% too narrow, by our tests."], "caution": "Some of these results are doubtful; see the notes after them.", "values": {"net_doping_per_cm3": [1e+18, 1e+19, 1e+20, 1e+21], "seebeck_coefficient_microvolt_per_K": {"300 K": [-370, -182, -54, null], "600 K": [-460, -266, -101, null], "900 K": [-513, -317, -140, null]}, "seebeck_coefficient_with_scattering_by_density_of_states_microvolt_per_K": {"300 K": [-320, -142, -33, null], "600 K": [-411, -219, -67, null], "900 K": [-463, -268, -98, null]}, "conductivity_over_relaxation_time_1e18_per_ohm_m_s": {"300 K": [0.073, 0.72, 6.8, null], "600 K": [0.071, 0.7, 6.7, null], "900 K": [0.069, 0.68, 6.6, null]}, "fermi_level_above_the_conduction_band_bottom_eV": {"300 K": [-0.04, 0.03, 0.2, null], "600 K": [-0.15, -0.02, 0.19, null], "900 K": [-0.27, -0.08, 0.16, null]}, "conductivity_mass_in_electron_masses": {"300 K": [0.39, 0.39, 0.41, null], "600 K": [0.4, 0.4, 0.42, null], "900 K": [0.41, 0.41, 0.43, null]}, "seebeck_mass_in_electron_masses": {"300 K": [0.38, 0.38, 0.39, null], "600 K": [0.38, 0.39, 0.39, null], "900 K": [0.39, 0.39, 0.4, null]}, "highest_power_factor_over_relaxation_time_1e10_W_per_m_K2_s": {"300 K": 2.6, "600 K": 7.1, "900 K": 13}, "doping_at_that_power_factor_per_cm3": {"300 K": 2e+19, "600 K": 6e+19, "900 K": 1e+20}, "seebeck_coefficient_at_that_power_factor_microvolt_per_K": {"300 K": -129, "600 K": -131, "900 K": -135}, "gap_of_these_bands_eV": 4.82}, "structure": {"cell": {"a": 6.847}, "sites": [["Rb", "4a", 0, 0, 0], ["Br", "4b", 0.5, 0.5, 0.5]], "relaxed_in": "r²SCAN+rVV10", "starting_structure": "a measured one from the Crystallography Open Database"}, "ground_state": {"method": "r²SCAN+rVV10", "program": "dft", "energy_above_hull_meV_per_atom": 0, "magnetic_order": "none"}, "notes_on_the_results": {"notes": ["The bands have a gap of 4.82 eV, against a gap of 4.98 eV without spin–orbit coupling. Without spin–orbit coupling the ground state has a narrower gap, of 4.86 eV, but these bands' own was kept.", "Within 0.3 eV of their bottom, the conduction bands have minima at Γ (one valley).", "A null Seebeck coefficient at one doping is where the Fermi level would lie over 0.5 eV beyond the gap, which wasn't calculated."]}, "run_times": {"this_property": ["r²SCAN single point, 2 runs (2 atoms): 4 s (5×5×5 k-mesh) and 4 s (8×8×8 k-mesh) on 4 vCPUs (AMD EPYC).", "r²SCAN single point with band energies, 2 runs (2 atoms, 5×5×5 k-mesh): 4 s (bands at 47 k-points) and 4 s (bands at 2 k-points) on 4 vCPUs (AMD EPYC).", "r²SCAN+SOC single point with band energies, 3 runs (2 atoms, 5×5×5 k-mesh): from 5 s (bands at 10 k-points) to 7 s (bands at 38 k-points) on 4 vCPUs (AMD EPYC), summing to 19 s.", "BoltzTraP2, band interpolation and Boltzmann transport (2 atoms, 4 bands, 53 irreducible k-points): 6 s on 4 vCPUs (AMD EPYC).", "BoltzTraP2, band interpolation and search for valleys (2 atoms, 4 bands, 53 irreducible k-points): 3 s on 4 vCPUs (AMD EPYC).", "Together these used 2.9 vCPU-minutes."]}}